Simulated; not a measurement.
{"formula": "Cu2InF6", "space_group": "Pnnm", "property": "lattice thermal conductivity", "of": {"temperature_K": 600}, "method": {"name": "the phonons' Boltzmann equation with three-phonon, four-phonon and isotope scattering but none by spins, and wave-like tunnelling between branches, on forces from r²SCAN", "program": "The DFT code, phono3py 4.13 and FourPhonon 1.3, with our own scripts for the force constants", "known_error": "In our tests near 300 K, some in PBEsol, crystals that were too anharmonic for this method or had imaginary modes came out at 0.3 to 4 times the measured value."}, "notes": ["The crystal is taken as perfectly ordered, and any mixing of its elements on one kind of site, as in a solid solution, would usually lower the conductivity, and greatly if their masses differ widely.", "The forces are those of the ferromagnetic state that was calculated, at 0 K. Heat that the spins carry is left out, and so is their scattering of phonons. That scattering would lower the lattice's part, above all where the spins are disordered. In our test at 300 K, MnF₂, MnO and MnTe, and NiO and Fe₂O₃ with a U, came out at 0.7 to 1.4 times their measured conductivities, but Cr₂O₃ at 3.4 times.", "An element's sites are numbered in the order in which the structure lists them.", "Wavevectors q are in the reciprocal axes of the conventional cell.", "The remaining notes are on the crystal's structure and ground state.", "r²SCAN can choose the wrong magnetic order, or give one to a crystal that really has none."], "caution": "Some of these results are doubtful; see the notes after them.", "structure": {"cell": {"a": 4.778, "b": 5.805, "c": 8.884}, "sites": [["Cu", "4e", 0, 0, 0.1822], ["In", "2c", 0, 0.5, 0], ["F", "4g", 0.1777, 0.1662, 0], ["F", "8h", 0.2485, 0.1422, 0.3334]], "relaxed_in": "r²SCAN", "starting_structure": "a calculated one from the Alexandria database"}, "values": {"conductivity_W_per_m_K": null}, "ground_state": {"method": "r²SCAN", "program": "dft", "energy_above_hull_meV_per_atom": 88, "magnetic_order": "ferromagnetic"}, "notes_on_the_results": {"notes": ["The conductivity isn't settled, since in displacements as large as thermal motion's at 600 K the cubic forces are 37.2% of the harmonic ones, and we trust force constants of the lattice at rest only up to 30%. The fitted force constants give no imaginary phonon.", "Its phonons' widths are on average 20.2% of their frequencies, counting none as over 100%, where we trust this perturbation theory only up to 8%. Without four-phonon scattering, whose calculated rates are unsure once they are so high, the mean width would be 12.9%. The solution itself came to 0.97 W/(m K), as a mean over directions. That and the figures below may be far off, and count as no values. In our tests, crystals that were too anharmonic mostly came out at 0.4 to 0.9 times their measured conductivities, but CuI at 4 times. The force constants were fitted to the forces in 76 randomly displaced supercells, without the long-range forces of Born charges, for which the crystal's gap in r²SCAN is too narrow.", "By direction, the solution came to 0.72 W/(m K) along a, 0.85 along b and 1.35 along c.", "The heat capacity is 2.93 MJ/(m³ K). In displacements as large as classical thermal motion's, the cubic forces are 37% of the harmonic ones. The strongest bonds set that figure, which says little of a loosely held atom. Over all the modes, most of which carry little heat, the phonons' widths are on average 20.2% of their frequencies, and would be 12.9% without four-phonon scattering. Four-phonon collisions make 30% of the scattering of those that carry the heat.", "Half of the heat is carried by phonons below 43 cm⁻¹, and nine tenths below 133, in a spectrum that reaches 506 and whose widest gap runs from 417 to 455. Half is carried by free paths of over 3.3 nm, in modes that hold 1.2% of the heat capacity. Half is carried by phonons that are faster than 1.7 km/s, and half by those that live longer than 1.7 ps. These medians follow whichever modes still carry the heat, so more scattering can raise them.", "By frequency, in steps of 25 cm⁻¹ from zero, the shares of the heat are 23, 40, 18, 6, 3, 3, 2, 1 and 1%, with 4% above 225. By branch, counted from the lowest at each wavevector, the first 6 carry 25, 23, 21, 7, 4 and 2%, and the other 48 together 18%.", "These are the 8 modes with the largest shares of the heat on this mesh of 405 wavevectors, each with its number of equivalent wavevectors, its frequency, speed and lifetime, and their joint share: branch 3 at q = (0, 0, 1/5), ×2, 38 cm⁻¹, 5.0 km/s, 4.5 ps, 3.9%; branch 3 at q = (1/9, 0, 1/5), ×4, 44 cm⁻¹, 4.2 km/s, 2.4 ps, 2.6%; branch 1 at q = (1/9, 1/9, 0), ×4, 18 cm⁻¹, 1.7 km/s, 14 ps, 2.6%; branch 3 at q = (0, 1/9, 1/5), ×4, 42 cm⁻¹, 4.4 km/s, 2.0 ps, 2.2%; branch 1 at q = (1/9, 1/9, 1/5), ×8, 19 cm⁻¹, 1.6 km/s, 7.5 ps, 2.0%; branch 3 at q = (1/9, 0, 0), ×2, 21 cm⁻¹, 2.6 km/s, 8.0 ps, 2.0%; branch 3 at q = (1/9, 1/9, 1/5), ×8, 47 cm⁻¹, 3.7 km/s, 1.4 ps, 1.9%; branch 2 at q = (1/9, 1/9, 1/5), ×8, 26 cm⁻¹, 2.2 km/s, 3.2 ps, 1.7%. The modes nearest Γ also stand for the longer waves that the mesh misses, so their shares, and those of the lowest frequencies, depend on the mesh. The four-phonon rates are sampled at random, so the lifetime and share of a mode that is scattered mostly that way can be far off.", "It would be 22% higher without four-phonon scattering, the same with one isotope of each element, and the same by relaxation times. Tunnelling between modes gives 53% of it, or 0.52 W/(m K), which is left out of the shares of the heat above. Our own correction for the longest sound waves, which phono3py's mesh samples poorly, gives 6% of the conductivity. In grains of 100 nm, whose walls scatter every phonon, it is 0.94 W/(m K), or 97% as much. That includes 0.52 W/(m K) of tunnelling, which was calculated again with the walls' scattering added to the modes' widths. Of the heat in those grains, tunnelling aside, half is carried below 44 cm⁻¹ and nine tenths below 136, and the lowest three branches carry 66%. With tunnelling, the conductivity within such a grain is 0.69 W/(m K) along a, 0.82 along b and 1.30 along c. Tunnelling isn't calculated again for the mean values without four-phonon scattering and with one isotope of each element, but is held at 0.52 W/(m K).", "By the fitted force constants, the lowest optical mode at Γ is 52 cm⁻¹, with 68% of its kinetic energy on F (61% on F2) and 32% on Cu; and the lowest mode of the waves that double the cell, at q = (0, 0, 1/2), is 33 cm⁻¹, moving the atoms mostly along a, with 37% of its kinetic energy on In, 32% on Cu and 31% on F (25% on F2). Under 40 cm⁻¹ the fit can be off by tens of cm⁻¹, and can hide a weak instability. A mode can be low because its atoms are heavy, so these shares needn't show which atom is held most loosely.", "At 600 K its phonons are strongly damped. Heat then also shifts their frequencies, which is left out, and can change the value by a third or more.", "A separate calculation of its harmonic spectrum, by frozen waves, found no imaginary mode at its own wavevectors.", "The remaining notes are on the crystal's structure and ground state.", "Without a U, the gap in r²SCAN of a compound with moments on an open d shell can be several times too narrow."]}, "run_times": {"this_property": ["Drawing of randomly displaced supercells: 2 s on 4 vCPUs (Intel Xeon).", "r²SCAN single point, 82 runs (spin-polarised): from 56 s (54 atoms, 30 k-points) to 4.5 min (90 atoms, 48 k-points) on 16 vCPUs (AMD EPYC), summing to 2.7 h.", "phono3py and FourPhonon, phonon Boltzmann transport with three-phonon scattering and randomly sampled four-phonon processes, after a fit of force constants to given forces (18 atoms, 405 three-phonon q-points): 3.6 min on 16 vCPUs (AMD EPYC).", "Together these used 44 vCPU-hours."]}}